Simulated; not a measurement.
{"formula": "SmAu2Al2", "space_group": "P4/nmm", "property": "surface energy and work function", "of": {"face": "(0 0 1)", "terminations": ["Au, with 2 Al at 1.38 Å beneath it as cut", "Sm, with Al at 1.23 Å beneath it as cut"]}, "method": {"name": "r²SCAN on a slab", "program": "our DFT code", "known_error": "In our r²SCAN tests, work functions were 0.2 eV too low on average and up to 0.7 (37 faces of 16 crystals), and five elements' mean surface energies within 21% of measurement; compounds' are untested."}, "notes": ["The surface stress is rough: in our test on one face of a metal, it went from 0.8 to 1.9 N/m with the mesh and the thickness.", "The cut breaks 21.1 Sm–Al (3.41 Å), 21.1 Sm–Au (3.32 Å) and 5.3 Au–Al (2.48 Å) bonds per nm², for the two new faces together.", "The slab's two sides differ, so its energy and stress are their means, and any pair of numbers is in the order of the terminations.", "The slab is bare and stoichiometric. A learned potential (PET-OMat) chose its cut and starting positions, from which r²SCAN relaxed it, with its middle held. A reconstruction may have been missed, and no other thickness was tried.", "The values leave out spin–orbit coupling.", "The remaining notes are on the crystal's structure and ground state.", "Sm is calculated as trivalent, with its 4f electrons held in the core, so their moment and levels are left out. Its PAW file is pslibrary's, regenerated with an added f projector that was set by agreement with VASP.", "The ground state's values with spin–orbit coupling are our DFT code's without it, plus the changes that VASP finds in r²SCAN, since our DFT code can't add it with our PAW files that hold 4f electrons in the core."], "structure": {"origin_choice": 2, "cell": {"a": 4.357, "c": 10.449}, "sites": [["Sm", "2c", 0.25, 0.25, 0.2492], ["Au", "2a", 0.75, 0.25, 0], ["Au", "2c", 0.25, 0.25, 0.6316], ["Al", "2b", 0.75, 0.25, 0.5], ["Al", "2c", 0.25, 0.25, 0.8688]], "relaxed_in": "r²SCAN", "starting_structure": "a calculated one from the Materials Project", "slab": {"atoms": 20, "thickness_A": 20.9, "surface_cell": {"a": 4.36, "b": 4.36, "gamma": 90.0}}}, "values": {"mean_surface_energy_J_per_m2": 1.55, "work_function_eV": [4.66, 2.73], "mean_tensile_surface_stress_averaged_over_directions_N_per_m": 0.1, "outer_atoms_move_out_from_slab_middle_A": [{"Au": -0.06}, {"Sm": -0.39}]}, "ground_state": {"method": "r²SCAN", "program": "our DFT code", "energy_above_hull_meV_per_atom": 0, "magnetic_order_without_4f_moments": "none"}, "notes_on_the_results": {"notes": ["Another cut of this face gives 1.47 J/m², as the mean of its two sides."]}, "run_times": {"this_property": ["The learned potential PET-OMat, first guess at the structure, which DFT may not use (10 atoms): 14 s on 4 vCPUs (AMD EPYC).", "The learned potential PET-OMat, screening and relaxations of candidate slabs, 3 runs (at most 112 atoms): from 30 s (1 face) to 7.2 min (13 faces) on 16 vCPUs, summing to 8.2 min.", "Our DFT code, r²SCAN relaxation in a fixed cell, 4 runs (cell with vacuum): from 19 s (20 atoms, 81 k-points, 4 steps) to 48 s (40 atoms, 18 k-points, 7 steps) on 16 vCPUs (AMD EPYC), summing to 2.1 min.", "Our DFT code, r²SCAN single point, 7 runs: from 9 s (10 atoms, 1,183 k-points) to 46 s (40 atoms, 45 k-points, cell with vacuum) on 16 vCPUs (AMD EPYC), summing to 2.8 min.", "Together these used 3.5 vCPU-hours.", "These runs were for 4 cuts of its faces together."]}}